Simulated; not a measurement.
{"material": "amorphous Si₈₅Al₁₅ oxide", "family": "silicate glasses and oxynitrides", "design": {"base": "Si", "second": "Al", "second_percent": 15, "third": null, "third_percent": 0, "fourth": null, "fourth_percent": 0, "nitrogen": 0}, "nominal_atomic_percent": {"Al": 5.13, "O": 65.81, "Si": 29.06}, "method": "One cell of this glass, which learned potentials quenched from the melt and DFT then relaxed. One cell's values scatter about the glass's. Springs kept the hot anions from pairing. So fast a quench leaves more disorder than a real glass has, and the composition may really crystallise or unmix. VASP then calculated the cells in r²SCAN+rVV10 at one k-point, without spin. A learned potential proposes how the ions follow a strain or a field, and directions in which it slides are pinned. That can leave one cell's modulus a fifth too high. The moduli are Voigt's averages, an upper bound. Neighbours are counted within 1.32 times the cation's usual distance to its three nearest anions, and their means are over the cations. The mean bond length averages each kind of bond's median. The formation energy is from the elements' crystals and molecules, with no correction. The electrons' responses are plain r²SCAN's. The spectrum is of independent electrons on a finer mesh, with the empty bands raised by HSE06's shift. Tauc's line is fitted where α is 30,000 to 200,000 per cm, and no gap is given where it ends well below the cells' lowest transitions. The index is at 633 nm, from ε∞ in a finite field, with that spectrum's dispersion.", "check_against_measurements": {"summary": "Against measurements on dense films and bulk glasses of oxides and oxynitrides, this method's mean error, and its root-mean-square error in a change, were: density 1% low and 5% (45 cases); Young's modulus 18% low and 21% (29 cases); index 1% high and 3% (34 cases); dielectric constant κ 3% low and 37% (76 cases); Tauc gap 13% low and 23% (31 cases, and 1 with no value). Over amorphous materials of all sorts, they were 1% high and 2% for 50 bond lengths, and 1% high and 13% for 53 coordination numbers. No formation energy or thermal conductivity was compared.", "properties": {"density": {"bar": "met", "least_change_taken_as_resolved": "12%"}, "Young's modulus": {"bar": "missed, with an error in a change of 21% (23% among films), against a bar of 11% and 64% for predicting no change", "least_change_taken_as_resolved": "26%"}, "refractive index": {"bar": "missed, with an error in a change of 4.1% among films, against a bar of 3.5% and 19% for predicting no change", "least_change_taken_as_resolved": "7%"}, "dielectric constant κ": {"bar": "missed, with an error in a change of 37% (45% among films), against a bar of 15% and 90% for predicting no change", "least_change_taken_as_resolved": "57%"}, "Tauc gap": {"bar": "missed, with an error in a change of 23%, against a bar of 9% and 39% for predicting no change", "least_change_taken_as_resolved": "26%"}, "mean bond length": {"bar": "missed, with an error in a change of 2.7% among films, against a bar of 2% and 22% for predicting no change", "least_change_taken_as_resolved": "4%"}, "mean coordination number": {"bar": "missed, with an error in a change of 13% (15% among films), against a bar of 10% and 69% for predicting no change", "least_change_taken_as_resolved": "17%"}}}, "atoms_in_the_cell": {"Al": 4, "O": 64, "Si": 29}, "density_g_per_cm3": 2.244, "youngs_modulus_gpa": 63.238, "mean_coordination": 4.0, "mean_bond_length_angstrom": 1.635, "formation_energy_ev_per_atom": -2.959, "static_dielectric_constant": 4.03, "refractive_index": 1.473, "tauc_gap_ev": 7.255, "bulk_modulus_gpa": 40.303, "shear_modulus_gpa": 25.53, "electronic_dielectric_constant": 2.147, "hse06_gap_between_levels_at_gamma_ev": 6.561, "failures": [], "structure_from_the_learned_potential": {"cubic_cell_side_angstrom": 11.324, "positions_angstrom": {"Al": [[7.165, 5.595, 5.31], [4.258, 9.992, 8.127], [3.942, 5.401, 6.15], [8.25, 8.244, 5.669]], "O": [[7.534, 3.393, 7.951], [10.468, 7.252, 2.141], [9.916, 4.54, 8.272], [0.061, 9.201, 7.362], [5.847, 8.77, 0.52], [8.149, 0.452, 3.747], [0.67, 7.671, 11.321], [8.783, 8.454, 7.266], [4.55, 10.616, 2.911], [1.182, 11.202, 5.962], [9.959, 2.366, 3.203], [2.854, 1.735, 7.065], [10.12, 5.78, 0.006], [10.396, 11.313, 10.47], [8.279, 4.625, 1.515], [8.508, 3.876, 10.359], [6.706, 7.33, 5.717], [7.527, 9.639, 2.279], [4.639, 1.937, 2.373], [3.23, 4.318, 2.461], [2.533, 9.984, 7.882], [0.318, 0.284, 8.273], [3.402, 0.436, 4.864], [3.718, 5.887, 7.815], [8.971, 10.901, 8.64], [9.966, 8.631, 9.518], [8.069, 9.956, 11.047], [6.882, 5.38, 3.642], [5.785, 4.703, 6.174], [1.459, 1.421, 10.71], [9.694, 2.091, 8.813], [6.091, 0.063, 0.975], [2.65, 4.453, 5.646], [3.749, 1.415, 9.516], [7.267, 2.866, 3.204], [0.423, 8.04, 4.298], [2.439, 6.736, 3.192], [8.745, 1.457, 1.363], [6.124, 5.536, 8.553], [2.764, 9.198, 4.325], [10.499, 3.31, 0.692], [9.855, 9.633, 3.311], [4.645, 9.781, 9.778], [0.93, 4.545, 3.69], [3.223, 8.457, 0.278], [4.784, 7.162, 10.04], [7.722, 9.68, 4.944], [1.069, 5.513, 1.332], [0.04, 0.841, 1.428], [8.682, 5.362, 6.134], [1.496, 8.975, 2.133], [4.975, 9.536, 5.39], [5.01, 2.971, 7.914], [10.706, 6.739, 7.444], [1.316, 2.324, 5.063], [9.225, 7.394, 4.509], [4.928, 0.188, 7.583], [5.04, 8.16, 7.586], [11.285, 4.506, 6.068], [4.227, 6.901, 5.322], [1.237, 10.182, 11.21], [3.543, 2.993, 0.257], [3.506, 0.399, 0.659], [5.67, 4.179, 1.552]], "Si": [[1.82, 8.198, 3.516], [0.531, 0.264, 0.01], [8.33, 10.179, 3.58], [2.186, 1.131, 5.715], [10.205, 0.617, 8.852], [8.877, 3.496, 8.843], [4.707, 0.429, 1.764], [1.692, 8.79, 0.557], [4.27, 3.376, 1.669], [11.228, 6.554, 0.89], [5.205, 8.007, 5.893], [8.414, 1.79, 2.958], [9.328, 4.408, 0.319], [9.217, 9.977, 9.964], [10.22, 8.213, 7.888], [6.876, 9.96, 0.866], [3.077, 1.578, 10.935], [1.205, 3.958, 5.177], [1.086, 10.431, 7.377], [4.618, 8.582, 10.809], [7.009, 4.315, 2.476], [4.191, 1.56, 7.973], [10.302, 8.067, 3.547], [6.115, 4.12, 7.707], [4.904, 6.648, 8.541], [10.128, 5.318, 6.87], [3.922, 10.308, 4.377], [10.28, 2.026, 1.633], [1.941, 5.273, 2.674]]}}, "structure_relaxed_by_dft": {"cubic_cell_side_angstrom": 11.294, "positions_angstrom": {"Al": [[7.14, 5.587, 5.289], [4.266, 9.962, 8.11], [3.92, 5.382, 6.129], [8.23, 8.219, 5.679]], "O": [[7.503, 3.361, 7.916], [10.438, 7.238, 2.127], [9.877, 4.52, 8.254], [0.057, 9.165, 7.343], [5.837, 8.729, 0.546], [8.147, 0.474, 3.774], [0.663, 7.666, 11.279], [8.75, 8.391, 7.285], [4.541, 10.585, 2.891], [1.163, 11.159, 5.928], [9.943, 2.394, 3.205], [2.828, 1.72, 7.038], [10.085, 5.77, 11.276], [10.368, 11.283, 10.45], [8.273, 4.618, 1.515], [8.465, 3.848, 10.333], [6.688, 7.31, 5.709], [7.494, 9.636, 2.314], [4.631, 1.942, 2.362], [3.22, 4.305, 2.449], [2.544, 9.947, 7.84], [0.324, 0.275, 8.249], [3.393, 0.442, 4.84], [3.707, 5.856, 7.797], [8.949, 10.847, 8.62], [9.96, 8.591, 9.519], [8.057, 9.911, 11.043], [6.854, 5.408, 3.617], [5.763, 4.69, 6.139], [1.441, 1.443, 10.675], [9.662, 2.072, 8.787], [6.074, 0.07, 0.956], [2.637, 4.434, 5.61], [3.735, 1.389, 9.479], [7.246, 2.887, 3.215], [0.42, 8.005, 4.296], [2.439, 6.723, 3.177], [8.718, 1.459, 1.381], [6.119, 5.522, 8.515], [2.761, 9.177, 4.321], [10.476, 3.296, 0.674], [9.839, 9.619, 3.305], [4.647, 9.748, 9.76], [0.913, 4.544, 3.664], [3.218, 8.433, 0.294], [4.769, 7.128, 10.023], [7.732, 9.674, 4.979], [1.069, 5.505, 1.308], [0.049, 0.838, 1.443], [8.652, 5.342, 6.112], [1.477, 8.964, 2.133], [4.978, 9.513, 5.371], [4.972, 2.971, 7.884], [10.694, 6.705, 7.425], [1.302, 2.308, 5.013], [9.189, 7.381, 4.5], [4.928, 0.184, 7.545], [5.024, 8.138, 7.572], [11.243, 4.468, 6.048], [4.206, 6.886, 5.314], [1.246, 10.168, 11.169], [3.55, 2.998, 0.231], [3.479, 0.406, 0.658], [5.664, 4.183, 1.531]], "Si": [[1.815, 8.181, 3.512], [0.535, 0.275, 0.016], [8.32, 10.171, 3.602], [2.168, 1.121, 5.683], [10.177, 0.602, 8.825], [8.84, 3.47, 8.816], [4.692, 0.435, 1.75], [1.686, 8.777, 0.556], [4.265, 3.377, 1.649], [11.193, 6.542, 0.869], [5.19, 7.986, 5.88], [8.397, 1.811, 2.978], [9.303, 4.394, 0.306], [9.197, 9.935, 9.954], [10.202, 8.171, 7.89], [6.858, 9.932, 0.886], [3.062, 1.584, 10.892], [1.189, 3.939, 5.144], [1.089, 10.39, 7.349], [4.613, 8.551, 10.796], [6.993, 4.327, 2.464], [4.173, 1.548, 7.938], [10.273, 8.046, 3.536], [6.092, 4.102, 7.673], [4.89, 6.626, 8.522], [10.097, 5.293, 6.851], [3.921, 10.285, 4.36], [10.258, 2.027, 1.638], [1.934, 5.266, 2.652]]}}, "run_times": ["melt and quench on the learned potential PET-MAD-S 1.6 (with VASP's single points, to correct its pressure), 4 runs (97 to 102 atoms): 5,007 to 5,556 s each on 4 vCPUs (AMD EPYC).", "r²SCAN+rVV10 relaxation in VASP, 6 runs (97 to 102 atoms): 191 to 400 s each on 16 vCPUs (AMD EPYC, Intel Xeon).", "r²SCAN response to a field in VASP, 4 runs (97 to 102 atoms): 709 to 927 s each on 16 vCPUs (AMD EPYC, Intel Xeon).", "r²SCAN+rVV10 force constants in VASP, 4 runs (97 to 102 atoms): 413 to 784 s each on 16 vCPUs (AMD EPYC, Intel Xeon).", "r²SCAN+rVV10 elastic constants in VASP, 6 runs (97 to 102 atoms): 454 to 1,148 s each on 16 vCPUs (AMD EPYC, Intel Xeon).", "HSE06 levels in VASP, 4 runs (97 to 102 atoms): 81 to 132 s each on 16 vCPUs (AMD EPYC, Intel Xeon).", "r²SCAN optical spectrum in VASP, 4 runs (97 to 102 atoms): 403 to 768 s each on 16 vCPUs (AMD EPYC, Intel Xeon).", "r²SCAN response to a field in VASP (again, by damped steps, as the Born charges had missed their sum rule) (97 atoms): 1,264 s on 16 vCPUs (AMD EPYC).", "melt and quench on the learned potential PET-MAD-S 1.6, 2 runs (102 atoms): 7,763 to 7,839 s each on 4 vCPUs (AMD EPYC)."]}